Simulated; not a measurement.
{"material": "amorphous SiO₂/largely crystalline HfO₂ with an oxide layer of 50% Mo and 50% P", "family": "dipole layers between amorphous silica and largely crystalline hafnia", "design": {"dopant": "Mo", "codopant": "P", "share": 50}, "added_cations_1e14_per_cm2": {"Mo": 3.63, "P": 3.63}, "method": "Learned potentials made this structure. NEP89 quenched the two films, and PET-MAD relaxed them, and then, with every mass set to 25 u, melted the middle of the stack at 5000 K, held it at 3200 K for 4.5 ps, cooled it to 1400 K in 9 ps and then to 100 K, and relaxed it. r²SCAN at 500 eV (PAW, Γ point, dipole correction) then relaxed it for up to 12 steps, towards 0.12 eV/Å. Atoms tagged 0 stayed where the potentials put them, and those tagged 2 moved as one body. The undoped stacks' and crystalline oxides' values were calculated beforehand in the DFT code, with the same PAW files. A threshold shift is the vacuum step of a blank, which is the same stack with a layer of HfO₂, less this stack's. In trials with P alone, no chain of bonds joined the silica to the hafnia in 3 of 16 cells. The shift of such a cell is that of two separate faces with the oxide between them, and not of a bonded gate stack.", "check_against_measurements": "This method missed its check: for six elements, differences between mean shifts were 0.32 V off, where 0.25 was allowed and predicting no change gives 0.44. That supports a large change's direction, and not its size. The other quantities are unchecked. No measured shift was compared for Mo. No measured shift was compared for P.", "limits": "There is no silicon channel, gate metal or fixed charge, and the layer was put at the interface by hand. The potentials have no explicit long-range electrostatics. PET-MAD's energies favour large dipoles more than r²SCAN's do, so it probably exaggerates differences between layers. The slab's free faces can set its gap. The melt's height is fixed by an assumed volume for each oxide, which the added thickness mostly repeats.", "note": "This is one small glass. Its step scatters from glass to glass by 0.6 to 1.2 V, depending on the layer, so only the mean of many is a prediction. A state's shares are as the DFT code divides it among the atoms, and another division would give other shares.", "zero_of_the_shifts": "The blank only adds HfO₂ to HfO₂, which should shift nothing, yet its vacuum step lies 0.26 ± 0.05 V from that of the stack with no layer, for an unknown cause. So the zero of these shifts is unsure by about that much, and those from the blank were mostly more negative than the measured ones.", "threshold_shift_of_all_cells_V": {"mean": -0.335, "standard_error": 0.084, "cells": 124, "mean_from_the_stack_with_no_layer": -0.061}, "r2SCAN": {"vacuum_step_hafnia_less_silica_eV": -0.957, "slab_gap_eV": 1.573, "highest_filled_state_shares": {"O": 0.93, "Si": 0.01, "Hf": 0.01, "Mo": 0.0, "P": 0.06}, "lowest_empty_state_shares": {"O": 0.36, "Si": 0.0, "Hf": 0.04, "Mo": 0.61, "P": 0.0}, "threshold_shift_V": -0.67, "largest_force_left_eV_per_angstrom": 0.11, "dopants": {"Mo": {"effective_coordination_number": 4.24, "oxygen_bond_angstrom": 1.811, "share_of_its_oxygens_on_Si": 0.1, "share_of_its_oxygens_on_Hf": 0.65}, "P": {"effective_coordination_number": 3.94, "oxygen_bond_angstrom": 1.536, "share_of_its_oxygens_on_Si": 0.25, "share_of_its_oxygens_on_Hf": 0.56}}, "Si_O_Si_bridges": 45, "oxygens_on_one_Si": 6, "O_O_bonds": 0}, "structure_from_the_learned_potentials": {"cell_angstrom": [10.5, 10.5, 31.0], "elements": "O O O Si O Si Si Si O O O O O O Si O Si Si O O O O O O Si O Si O O Si Si Si O Si O O O Si Si O O O O O O O O Si O O O Si O Si O O O O O O Si O Si O Si O Si O Si O Si O O O O O O O Hf O O O O O O Hf Hf Hf O Hf O Hf O O Hf O O O O O O O O O O Hf O O Hf O O O O Hf O Hf Hf O O O O Hf O Hf O O Hf O O O Hf Hf O O Hf Hf Hf Hf O Hf Hf O O Hf O O Mo O O O O O O O O O O O O Mo O O O P O O O O O Mo P P P Mo", "tags": "101000111111111001111000110001010101111100111011101011100000001001110000112112112122122211111222121211211222112211112222212112211111212222212221111111111111111111111111111111", "positions_angstrom": [[5.153, 7.988, 11.617], [4.009, 0.845, 5.992], [1.274, 1.168, 12.239], [4.506, 9.771, 6.106], [3.148, 3.468, 6.459], [2.521, 4.906, 7.055], [3.394, 5.005, 10.028], [9.15, 2.954, 9.51], [5.102, 0.263, 12.404], [10.059, 6.211, 11.226], [9.723, 2.675, 12.759], [0.445, 9.339, 14.321], [1.11, 8.054, 10.218], [9.082, 8.034, 12.716], [5.836, 1.713, 12.163], [4.399, 2.02, 8.352], [7.486, 9.611, 6.298], [4.088, 2.086, 9.961], [6.723, 6.067, 14.603], [3.3, 0.909, 10.793], [7.209, 9.514, 12.237], [7.993, 0.663, 6.157], [10.472, 0.589, 6.541], [8.596, 8.468, 5.884], [5.777, 9.485, 11.592], [7.326, 6.596, 11.044], [9.773, 7.464, 6.439], [3.448, 8.718, 5.395], [9.188, 4.302, 8.569], [2.763, 0.666, 12.343], [3.411, 1.947, 7.054], [8.798, 7.26, 11.315], [0.634, 7.739, 5.55], [10.335, 1.523, 11.78], [2.069, 1.305, 7.712], [2.703, 9.647, 12.912], [1.495, 7.355, 12.741], [8.68, 9.616, 12.893], [1.092, 6.814, 11.277], [8.144, 3.416, 10.713], [2.666, 6.396, 6.347], [0.243, 10.16, 8.937], [9.504, 0.133, 11.921], [3.269, 3.428, 10.333], [2.156, 5.717, 10.772], [9.349, 5.873, 6.367], [5.819, 9.88, 10.014], [1.742, 8.603, 13.75], [8.999, 8.41, 10.164], [8.902, 1.745, 8.435], [5.551, 2.191, 10.662], [9.834, 4.478, 7.08], [4.819, 5.547, 10.619], [8.252, 3.124, 12.319], [10.39, 2.269, 10.324], [1.863, 9.152, 7.235], [10.144, 7.732, 8.016], [6.03, 9.548, 5.525], [9.42, 3.087, 6.275], [0.948, 4.583, 7.229], [9.185, 1.55, 6.835], [3.348, 5.159, 8.413], [5.773, 6.846, 10.591], [7.209, 9.273, 7.861], [2.166, 7.961, 6.121], [7.378, 1.756, 12.519], [10.373, 8.629, 9.337], [7.646, 4.307, 13.216], [1.078, 0.036, 7.597], [4.611, 9.432, 7.704], [5.838, 8.989, 8.659], [5.655, 7.423, 9.047], [8.156, 7.718, 21.382], [5.705, 4.251, 21.927], [1.678, 4.278, 25.552], [5.248, 2.817, 13.205], [0.343, 7.836, 21.677], [4.117, 0.769, 25.602], [1.72, 9.459, 21.468], [8.162, 4.057, 18.348], [1.713, 2.531, 23.596], [8.435, 9.942, 20.195], [1.677, 0.778, 25.549], [6.93, 7.772, 25.553], [5.908, 0.677, 21.944], [5.554, 4.272, 24.079], [0.306, 4.275, 24.077], [8.223, 6.021, 25.177], [9.907, 2.836, 20.498], [1.916, 10.226, 18.192], [5.289, 4.915, 17.409], [6.644, 5.965, 21.41], [3.026, 9.67, 19.958], [4.12, 4.271, 25.603], [5.554, 0.77, 24.08], [9.367, 0.774, 25.605], [0.847, 0.74, 21.935], [1.715, 9.523, 23.595], [1.29, 1.438, 17.052], [9.37, 4.273, 25.602], [5.321, 6.217, 19.901], [3.174, 8.575, 17.42], [9.686, 2.526, 23.787], [2.721, 4.355, 20.541], [6.759, 1.716, 19.485], [8.221, 9.521, 25.178], [9.691, 9.526, 23.789], [4.438, 2.521, 23.789], [6.857, 9.483, 21.492], [8.752, 10.234, 17.258], [6.964, 6.023, 23.594], [9.689, 6.023, 23.783], [3.53, 1.914, 21.324], [5.045, 5.436, 15.545], [5.636, 7.845, 21.911], [3.682, 4.987, 18.769], [8.22, 2.523, 25.18], [4.439, 9.52, 23.787], [6.966, 9.517, 23.596], [6.929, 4.275, 25.55], [1.679, 7.772, 25.546], [6.458, 3.253, 17.831], [1.715, 6.02, 23.59], [1.676, 2.575, 21.389], [2.94, 7.753, 21.764], [4.44, 6.021, 23.786], [0.303, 0.776, 24.079], [5.006, 3.435, 19.28], [0.743, 4.317, 22.059], [5.897, 9.303, 19.74], [7.166, 0.021, 18.453], [1.723, 5.956, 21.278], [9.371, 7.771, 25.599], [9.145, 7.56, 18.817], [0.306, 7.772, 24.074], [5.558, 7.77, 24.08], [2.97, 6.02, 25.175], [2.969, 2.522, 25.178], [4.119, 7.77, 25.603], [4.224, 7.965, 20.213], [2.971, 9.519, 25.177], [6.963, 2.521, 23.597], [6.926, 0.772, 25.55], [5.36, 2.441, 21.013], [3.727, 0.607, 17.67], [0.512, 9.439, 19.728], [9.503, 8.372, 20.222], [3.126, 1.774, 13.578], [1.602, 1.762, 19.367], [4.386, 10.1, 15.005], [0.17, 5.623, 19.861], [3.736, 4.196, 14.488], [2.786, 6.673, 19.517], [9.048, 4.964, 15.242], [9.12, 7.773, 15.991], [2.588, 3.537, 17.808], [4.74, 7.441, 15.704], [6.524, 1.418, 16.973], [8.219, 4.997, 20.736], [4.941, 0.332, 16.413], [6.706, 3.925, 15.607], [3.09, 6.098, 16.781], [2.409, 7.883, 15.083], [1.396, 2.603, 18.039], [0.147, 3.472, 18.121], [4.561, 2.186, 15.593], [5.967, 9.536, 17.13], [8.571, 10.051, 14.453], [0.694, 9.314, 16.933], [9.663, 9.335, 15.897], [4.111, 2.736, 14.253], [7.689, 4.839, 14.735], [3.317, 7.554, 16.296], [9.496, 4.251, 19.619]]}, "structure_after_r2SCAN": {"cell_angstrom": [10.5, 10.5, 31.0], "elements": "O O O Si O Si Si Si O O O O O O Si O Si Si O O O O O O Si O Si O O Si Si Si O Si O O O Si Si O O O O O O O O Si O O O Si O Si O O O O O O Si O Si O Si O Si O Si O Si O O O O O O O Hf O O O O O O Hf Hf Hf O Hf O Hf O O Hf O O O O O O O O O O Hf O O Hf O O O O Hf O Hf Hf O O O O Hf O Hf O O Hf O O O Hf Hf O O Hf Hf Hf Hf O Hf Hf O O Hf O O Mo O O O O O O O O O O O O Mo O O O P O O O O O Mo P P P Mo", "tags": "101000111111111001111000110001010101111100111011101011100000001001110000112112112122122211111222121211211222112211112222212112211111212222212221111111111111111111111111111111", "positions_angstrom": [[5.15, 8.024, 11.621], [4.009, 0.845, 5.992], [1.305, 1.031, 12.149], [4.506, 9.771, 6.106], [3.148, 3.468, 6.459], [2.521, 4.906, 7.055], [3.396, 5.011, 10.027], [9.193, 2.949, 9.491], [5.121, 0.337, 12.368], [10.039, 6.211, 11.229], [9.816, 2.627, 12.71], [0.558, 9.42, 14.161], [1.09, 8.043, 10.2], [9.095, 8.089, 12.674], [5.891, 1.768, 12.104], [4.399, 2.02, 8.352], [7.486, 9.611, 6.298], [4.145, 2.107, 9.946], [6.823, 6.132, 14.445], [3.352, 0.921, 10.733], [7.198, 9.562, 12.241], [7.993, 0.663, 6.157], [10.472, 0.589, 6.541], [8.596, 8.468, 5.884], [5.773, 9.521, 11.586], [7.308, 6.614, 11.063], [9.773, 7.464, 6.439], [3.448, 8.718, 5.395], [9.188, 4.302, 8.569], [2.834, 0.667, 12.279], [3.411, 1.947, 7.054], [8.786, 7.27, 11.306], [0.634, 7.739, 5.55], [10.401, 1.499, 11.686], [2.069, 1.305, 7.712], [2.836, 9.633, 12.815], [1.543, 7.348, 12.686], [8.7, 9.676, 12.806], [1.078, 6.797, 11.248], [8.197, 3.359, 10.704], [2.666, 6.396, 6.347], [0.243, 10.16, 8.937], [9.478, 0.162, 11.765], [3.331, 3.438, 10.356], [2.119, 5.685, 10.733], [9.349, 5.873, 6.367], [5.825, 9.888, 10.005], [1.835, 8.626, 13.636], [8.971, 8.4, 10.136], [8.902, 1.745, 8.435], [5.641, 2.192, 10.582], [9.834, 4.478, 7.08], [4.795, 5.587, 10.64], [8.344, 3.106, 12.306], [10.484, 2.307, 10.261], [1.863, 9.152, 7.235], [10.144, 7.732, 8.016], [6.03, 9.548, 5.525], [9.42, 3.087, 6.275], [0.948, 4.583, 7.229], [9.185, 1.55, 6.835], [3.348, 5.159, 8.413], [5.761, 6.874, 10.6], [7.209, 9.273, 7.861], [2.166, 7.961, 6.121], [7.402, 1.801, 12.579], [10.355, 8.634, 9.332], [7.819, 4.375, 13.119], [1.078, 0.036, 7.597], [4.611, 9.432, 7.704], [5.838, 8.989, 8.659], [5.655, 7.423, 9.047], [8.404, 7.756, 21.162], [5.945, 4.305, 21.722], [1.936, 4.327, 25.342], [5.229, 2.929, 13.033], [0.566, 7.891, 21.474], [4.375, 0.818, 25.392], [1.935, 9.512, 21.268], [8.385, 4.082, 18.059], [1.971, 2.58, 23.386], [8.653, 10.014, 19.995], [1.935, 0.827, 25.339], [7.188, 7.821, 25.343], [6.131, 0.717, 21.737], [5.813, 4.321, 23.869], [0.564, 4.323, 23.867], [8.481, 6.07, 24.967], [10.087, 2.938, 20.264], [2.115, 10.292, 17.999], [5.478, 5.01, 17.228], [6.858, 6.012, 21.192], [3.233, 9.731, 19.766], [4.378, 4.32, 25.393], [5.812, 0.819, 23.87], [9.626, 0.823, 25.395], [1.074, 0.796, 21.723], [1.973, 9.571, 23.385], [1.522, 1.5, 16.844], [9.628, 4.322, 25.393], [5.514, 6.278, 19.706], [3.35, 8.626, 17.262], [9.944, 2.574, 23.577], [2.921, 4.415, 20.333], [6.976, 1.785, 19.286], [8.479, 9.57, 24.968], [9.949, 9.575, 23.579], [4.696, 2.57, 23.58], [7.085, 9.543, 21.287], [8.941, 10.342, 17.106], [7.223, 6.072, 23.384], [9.947, 6.072, 23.574], [3.765, 1.988, 21.102], [5.146, 5.492, 15.38], [5.88, 7.904, 21.707], [3.888, 5.055, 18.601], [8.478, 2.572, 24.97], [4.698, 9.569, 23.577], [7.224, 9.566, 23.386], [7.187, 4.324, 25.34], [1.937, 7.82, 25.336], [6.651, 3.326, 17.617], [1.974, 6.068, 23.381], [1.913, 2.637, 21.186], [3.171, 7.82, 21.577], [4.698, 6.069, 23.577], [0.562, 0.825, 23.87], [5.237, 3.522, 19.1], [0.973, 4.372, 21.849], [6.116, 9.357, 19.542], [7.343, 0.09, 18.248], [1.922, 6.023, 21.072], [9.629, 7.82, 25.389], [9.336, 7.645, 18.588], [0.564, 7.821, 23.865], [5.816, 7.819, 23.87], [3.228, 6.069, 24.965], [3.228, 2.571, 24.968], [4.378, 7.819, 25.393], [4.437, 8.031, 20.027], [3.229, 9.568, 24.967], [7.221, 2.57, 23.387], [7.184, 0.82, 25.34], [5.604, 2.495, 20.806], [3.94, 0.675, 17.556], [0.719, 9.485, 19.519], [9.703, 8.438, 20.003], [3.124, 1.845, 13.474], [1.792, 1.833, 19.168], [4.442, 10.147, 14.884], [0.377, 5.694, 19.64], [3.752, 4.256, 14.391], [2.988, 6.745, 19.333], [9.143, 5.099, 15.164], [9.271, 7.873, 15.827], [2.841, 3.573, 17.612], [4.85, 7.508, 15.487], [6.677, 1.479, 16.775], [8.392, 5.083, 20.42], [5.095, 0.391, 16.244], [6.828, 3.97, 15.436], [3.254, 6.154, 16.622], [2.487, 7.934, 14.98], [1.633, 2.666, 17.829], [0.398, 3.557, 17.886], [4.669, 2.234, 15.421], [6.133, 9.588, 16.926], [8.692, 10.174, 14.346], [0.871, 9.397, 16.753], [9.827, 9.431, 15.737], [4.136, 2.807, 14.124], [7.807, 4.928, 14.619], [3.454, 7.61, 16.134], [9.709, 4.325, 19.342]]}, "run_times": ["melt and quench of 2 cells with the learned potential PET-MAD, 64 runs (174 atoms): 2,265 to 5,448 s each on 4 vCPUs (AMD EPYC, Intel Xeon).", "r²SCAN relaxation, 127 runs (174 atoms): 117 to 1,138 s each on 16 vCPUs (AMD EPYC, Intel Xeon).", "HSE06 single point, 4 runs (174 atoms): 547 to 857 s each on 16 vCPUs (AMD EPYC)."]}